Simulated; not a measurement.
{"formula": "Dy2ZnS4", "space_group": "Pnma", "property": "point defect", "of": {"defect": "Li on Zn's site"}, "method": {"name": "DD-RSH-CAM supercell at one k-point, with the atoms held where r²SCAN left them after a search in PBEsol, and corrected for its size", "program": "VASP 6.6.1, with our DFT code for the band gap and the permittivities, and pydefect 0.10.1 for the correction", "known_error": "Four deep acceptors' levels were 0.4 to 1.2 eV deeper than measured."}, "notes": ["Charges from +1 to −1 were calculated, in a supercell of 56 atoms whose images lie 10.1 Å apart. There, at one mean-value k-point, away from Γ, VASP relaxed ten defect structures with PBEsol, and then, with r²SCAN, the best at each charge that the defect held. A relaxation stops, often at its first step in the second functional, once it is predicted to gain under 4 meV more in the first or 8 meV in the second, and that gain is counted. One that runs out of steps may have up to 50 meV left. The size correction (after Kumagai and Oba) uses a static permittivity of 12.2 to 14.8 by axis.", "This Li has no valence electron left to give once the defect's charge is −1, so at +1 the further holes are on the host's atoms. Only the nearest neighbours are listed, so longer bonds may be left out.", "The remaining notes are on the crystal's structure and ground state.", "Dy is calculated as trivalent, with its 4f electrons held in the core, so their moment and levels are left out. Its PAW file is pslibrary's, regenerated with an added f projector that was set by agreement with VASP.", "The gap in r²SCAN is usually too narrow, but the 4f levels that are left out, above all Pr's and Tb's, can really lie inside a wide gap, and make the real one narrower still."], "caution": "Some of these results are doubtful; see the notes after them.", "structure": {"cell": {"a": 13.49, "b": 7.879, "c": 6.301}, "sites": [["Dy", "4a", 0, 0, 0], ["Dy", "4c", 0.2336, 0.25, 0.4939], ["Zn", "4c", 0.4081, 0.25, 0.911], ["S", "4c", 0.069, 0.25, 0.7419], ["S", "4c", 0.4098, 0.25, 0.2731], ["S", "8d", 0.1681, 0.5154, 0.2454]], "relaxed_in": "r²SCAN", "starting_structure": "a calculated one from the Materials Project"}, "values": {"host_band_gap_eV": 3.85, "stable_charges": [1, -1], "further_charges_may_be_stable": true, "transition_levels": [{"charges": "+1/-1", "above_valence_band_eV": 0.56, "below_conduction_band_eV": 3.29}]}, "ground_state": {"method": "r²SCAN", "program": "our DFT code", "energy_above_hull_meV_per_atom": 19, "magnetic_order_without_4f_moments": "none"}, "notes_on_the_results": {"notes": ["VASP then ran DD-RSH-CAM on three of the defect's structures and on the perfect cell, with the atoms held. Those are the states that were stable in r²SCAN or might become so, and the hybrid hasn't tested any other charge. The valence-band top is the perfect cell's highest level, moved by r²SCAN's step from its k-point to the true top, and the gap of 3.9 eV is DD-RSH-CAM's by our DFT code. The 4f electrons of Dy are held in the core, so any band edge, level or trapping that they would bring is left out. DD-RSH-CAM's share of exact exchange falls from 100% at short range to 18% at long range, which is the inverse of the crystal's electronic permittivity, and is half way between at 0.4 Å.", "As the Fermi level rises through the gap, the defect's charge goes from +1 to −1. (+1/−1) lies 0.56 eV above the valence-band top and 3.29 eV below the conduction-band bottom. It takes more than one electron at once, but there the charge 0 lies 0.04 eV higher, so near that a negative U isn't shown.", "Counting from the valence-band top, the study from r²SCAN's energies, in HSE06's gap of 3.3 eV, has (0/−1) at 0.40 eV. That puts (0/−1) 2.92 eV below HSE06's conduction-band bottom. That study's energy at a charge of 0 isn't plain r²SCAN's, whose self-interaction tends to spread a carrier. The trapped hole's energy is taken from its orbital, as calculated in the same structure without that carrier.", "At a charge of −1, it has 4 S at 2.34 to 2.47 Å, where Zn had 4 S at 2.28 to 2.38 Å. At a charge of +1, it has 3 S at 2.35 to 2.44 Å, where Zn had 4 S at 2.28 to 2.38 Å (of which 1 S is now 3.21 Å away), and lies 1.4 Å off the site, and 2 S atoms have moved 0.8 to 1.0 Å off their sites, and two S have formed a bond of 2.13 Å.", "At a charge of +1, DD-RSH-CAM leaves a force of 0.8 eV/Å, net of any in the perfect cell, on an atom, so that state might gain up to some tenths of an eV by relaxing. With self-interaction taken out, the study in r²SCAN traps a hole 0.40 eV from the valence-band top, at a charge of 0. Methods can differ by half an eV or more on such a carrier, even on one structure.", "No starting structure put a second hole into the first one's distortion, so a state with two may lie lower than any here, which would deepen its level or add one.", "The remaining notes are on the crystal's structure and ground state.", "Learned potentials relaxed some other structures of this formula and put them higher, and DFT didn't calculate them, so one may still be lower."]}, "run_times": {"this_property": ["Our DFT code, r²SCAN DFPT permittivity and Born charges with their ground state (28 atoms, 24 k-points, 192-point k-mesh for the field's response in a reduced basis): 10 min on 16 vCPUs (Intel Xeon).", "Our DFT code, RPA@r²SCAN dielectric matrix at one q-point with its ground state (28 atoms, 2 k-points, 2,794 empty bands, 100 eV screening cutoff): 3.7 min on 16 vCPUs (AMD EPYC).", "Our DFT code, DD-RSH-CAM single point (28 atoms, 18 k-points): 2.8 min on 32 vCPUs (Intel Xeon).", "Our DFT code, r²SCAN single point (28 atoms, 18 k-points): 33 s on 4 vCPUs (Intel Xeon).", "Our DFT code, HSE06 single point (28 atoms, 18 k-points): 2.7 min on 32 vCPUs (Intel Xeon).", "Our DFT code, r²SCAN single point with band energies (28 atoms, 32 k-points, bands at 4 k-points): 10 s on 16 vCPUs (AMD EPYC).", "Our DFT code, r²SCAN DFPT Γ-point phonons, permittivity and Born charges with their ground state (28 atoms, 24 k-points, 192-point k-mesh for the field's response in a reduced basis): 13 min on 16 vCPUs (AMD EPYC).", "pydefect, finite-size charge corrections, 16 runs: 2 to 5 s each on 4 vCPUs, summing to 44 s.", "Its runs, timed or not, include those on the perfect crystal, and the semilocal search for the defect's structures."]}}